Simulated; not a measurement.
{"formula": "Na2Li2OsO6", "space_group": "P-31m", "property": "Bader charges", "method": {"name": "r²SCAN, with Bader's analysis of the density", "program": "our DFT code", "known_error": "In our tests on over 100 crystals, our DFT code's and VASP's mean charges of an element differed by 0.01 e in the median, and by about 0.3 e at most, in perchlorates, where our DFT code's match a calculation with all the electrons."}, "notes": ["A Bader charge is not an oxidation state: in a salt it's usually smaller, and in an alloy it also counts how the atoms share the space.", "Our own script averages the atoms' charges, and gives any maximum of the density on a bond between two like atoms of a non-metal or metalloid to those atoms.", "The values leave out spin–orbit coupling.", "The remaining notes are on the crystal's structure and ground state.", "The gap in r²SCAN is typically 20 to 30% too narrow, by our tests."], "structure": {"cell": {"a": 5.036, "c": 5.302}, "sites": [["Na", "2c", "1/3", "2/3", 0], ["Li", "2d", "1/3", "2/3", 0.5], ["Os", "1b", 0, 0, 0.5], ["O", "6k", 0.3024, 0, 0.3014]], "relaxed_in": "r²SCAN", "starting_structure": "a calculated one from the Alexandria database"}, "values": {"mean_charges_e": {"Na": 0.88, "Li": 0.9, "Os": 2.99, "O": -1.09}, "mean_basin_volumes_Å3": {"Na": 8.1, "Li": 2.7, "Os": 8.8, "O": 14.3}}, "ground_state": {"method": "r²SCAN", "program": "our DFT code", "energy_above_hull_meV_per_atom": 11, "magnetic_order": "none"}, "run_times": {"this_property": ["Our DFT code, r²SCAN single point with Bader charges (11 atoms, 448 k-points): 7 s on 4 vCPUs (AMD EPYC)."]}}